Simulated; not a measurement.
{"formula": "Ag6InF12", "space_group": "R-3", "property": "magnetic ground state among collinear orders", "method": {"name": "r²SCAN", "program": "dft", "known_error": "On insulators without a U in our tests, it told rightly whether a magnet has a net moment or is an antiferromagnet in 124 of 135, missed measured ordered moments by 0.4 μB on average, and gave an order to 9 of 22 that really have none. Its competing phases and elements may have used one too. Put on one zero, their energies agreed within 0.13 meV per atom in nine of ten, but about one magnetic run in fifty ended in another state."}, "notes": ["The moments are spins alone, and a site's is that within a sphere whose radius is about 0.4 of its atom's shortest bond.", "A label such as F1 counts that element's sites, in the structure's order."], "caution": "Some of these results are doubtful; see the notes after them.", "structure": {"cell": {"a": 10.173, "c": 9.447}, "sites": [["Ag", "18f", 0.0419, 0.2528, 0.6503], ["In", "3a", 0, 0, 0], ["F", "18f", 0.0141, 0.2287, 0.3984], ["F", "18f", 0.0386, 0.188, 0.8814]], "relaxed_in": "r²SCAN", "starting_structure": "a calculated one from the Alexandria database"}, "values": {"magnetic_order": "ferromagnetic", "kind_of_order_is_decided_in_this_method": true, "net_moment_μB_per_formula_unit": 3.0, "magnetisation_T": 0.12, "site_moments_μB": {"Ag": 0.32, "F1": 0.13, "F2": 0.04}, "list_of_orders": [{"order": "parallel spins", "energy_meV_per_magnetic_atom": 0}, {"order": "spins opposed in half of the Ag–Ag pairs at 3.68 Å and 1/3 at 3.71 Å", "energy_meV_per_magnetic_atom": 3.0}, {"order": "spins opposed in 1/3 of the Ag–Ag pairs at 3.68 Å and 4/9 at 3.71 Å", "energy_meV_per_magnetic_atom": 3.5}, {"order": "spins opposed in all of the Ag–Ag pairs at 3.68 Å and 2/3 at 3.71 Å", "energy_meV_per_magnetic_atom": 5.7}]}, "ground_state": {"method": "r²SCAN", "program": "dft", "energy_above_hull_meV_per_atom": 9}, "notes_on_the_results": {"notes": ["By their coarse meshes of k-points, the list's energies can be several meV off.", "This is the lowest state found from 12 collinear starts. The list's distances and energies, per Ag, are from rougher runs with fewer k-points, on the structure relaxed from parallel spins. With the full k-points, and relaxed only where that promised a gain, the best other state of short period lies 3.5 meV per Ag higher. An order that turns over less often, as with two layers up and two down, lies closer to parallel spins, at +3.1 meV per Ag with the full k-points, but isn't counted as the best other state. The list leaves out further states, from +14.7 up.", "Without a U, the gap in r²SCAN of a compound with moments on an open d shell can be several times too narrow."]}}